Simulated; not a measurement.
{"formula": "AgZnInSe3", "space_group": "Cm", "property": "point defect", "of": {"defect": "Ag vacancy"}, "method": {"name": "DD-RSH-CAM supercell at one k-point, with the atoms held where r²SCAN+rVV10 left them after a search in PBEsol, and corrected for its size", "program": "VASP 6.6.1, with our DFT code for the band gap and the permittivities, and pydefect 0.10.1 for the correction", "known_error": "This sort of defect wasn't checked systematically, but donors' levels deeper than 0.1 eV were 0.4 eV from measured ones on average, and anion vacancies' 0.2 eV."}, "notes": ["Those differ slightly, which adds to the error of any difference between the runs, and can by itself fail a check.", "Charges from +1 to −1 were calculated, in a supercell of 48 atoms whose images lie 10.2 Å apart. There, at one mean-value k-point, away from Γ, VASP relaxed seven defect structures with PBEsol, and then, with r²SCAN+rVV10, the best at each charge that the defect held. A relaxation stops, often at its first step in the second functional, once it is predicted to gain under 4 meV more in the first or 8 meV in the second, and that gain is counted. One that runs out of steps may have up to 50 meV left. The size correction (after Kumagai and Oba) uses a static permittivity of 9.7 to 10.5 by axis, from our DFT code's perturbation theory with r²SCAN. That functional gives this crystal a direct gap of only 0.42 eV, so the permittivity is a rough one, from a coarse k-mesh that avoids the points of high symmetry.", "The remaining notes are on the crystal's structure and ground state.", "r²SCAN+rVV10 puts Cu's and Ag's filled d levels too high, so such a compound's gap is typically 0.6 to 1.1 eV too narrow, and can close."], "caution": "Some of these results are doubtful; see the notes after them.", "values": {"host_band_gap_eV": 1.35, "stable_charges": [1, 0, -1], "transition_levels": [{"charges": "+1/0", "above_valence_band_eV": 0.08, "below_conduction_band_eV": 1.27}, {"charges": "0/-1", "above_valence_band_eV": 0.09, "below_conduction_band_eV": 1.25}]}, "structure": {"cell": {"a": 13.861, "b": 4.132, "c": 5.985, "beta": 115.6}, "sites": [["Ag", "2a", 0, 0, 0], ["Zn", "2a", 0.3405, 0, 0.3465], ["In", "2a", 0.6696, 0, 0.6629], ["Se", "2a", 0.1792, 0, 0.9424], ["Se", "2a", 0.496, 0, 0.2661], ["Se", "2a", 0.8344, 0, 0.5642]], "relaxed_in": "r²SCAN+rVV10", "starting_structure": "a calculated one, made by putting other elements into a structure from the Materials Project or the Crystallography Open Database and relaxing it with the learned potential PET-OMat"}, "ground_state": {"method": "r²SCAN+rVV10", "program": "our DFT code", "energy_above_hull_meV_per_atom": 18, "magnetic_order": "none"}, "notes_on_the_results": {"notes": ["VASP then ran DD-RSH-CAM on three of the defect's structures and on the perfect cell, with the atoms held. Those are the states that were stable in r²SCAN or might become so, and the hybrid hasn't tested any other charge. The valence-band top is the perfect cell's highest level, moved by r²SCAN's step from its k-point to the true top, and the gap of 1.3 eV is DD-RSH-CAM's by our DFT code. DD-RSH-CAM's share of exact exchange falls from 100% at short range to 13% at long range, which is the inverse of the crystal's electronic permittivity, and is half way between at 0.4 Å.", "As the Fermi level rises through the gap, the defect's charge goes from +1 to 0, then −1. (+1/0) lies 0.08 eV above the valence-band top and 1.27 eV below the conduction-band bottom. (0/−1) lies 0.09 eV above the valence-band top and 1.25 eV below the conduction-band bottom.", "Counting from the valence-band top, the study from r²SCAN+rVV10's energies, in HSE06's gap of 1.0 eV, has (0/−1) not settled.", "At a charge of −1, its 4 nearest Se (at first 2.62 to 2.65 Å away) move about 0.2 Å inwards. At a charge of 0, with one unpaired electron and 51% of the atoms' spin on two Se, its 4 nearest Se (at first 2.62 to 2.65 Å away) move about 0.2 Å inwards. At a charge of +1, its 4 nearest Se (at first 2.62 to 2.65 Å away) move by 0.2 to 0.6 Å inwards, and two Se have formed a bond of 2.45 Å.", "The charge 0 is stable by only 0.01 eV, which is within this method's error, so it may not be stable at all. The level (+1/0) lies so near the valence-band top that the charge +1 may not be stable."]}, "run_times": {"this_property": ["Our DFT code, r²SCAN DFPT permittivity and Born charges with their ground state (6 atoms, 243 k-points, further k-points of its own for the field's response): 76 s on 16 vCPUs (AMD EPYC).", "Our DFT code, RPA@r²SCAN dielectric matrix at one q-point with its ground state (6 atoms, 6 k-points, 645 empty bands, 150 eV screening cutoff): 22 s on 16 vCPUs (AMD EPYC).", "Our DFT code, DD-RSH-CAM single point (6 atoms, 135 k-points): 1.9 min on 16 vCPUs (AMD EPYC).", "Our DFT code, DD-RSH-CAM's screened stand-in single point with band energies (6 atoms, 135 k-points, bands at 1 k-point): 2.4 min on 16 vCPUs (AMD EPYC).", "Our DFT code, r²SCAN single point, 2 runs (6 atoms): 14 s (64 k-points) and 22 s (243 k-points) on 4 vCPUs (AMD EPYC).", "Our DFT code, r²SCAN single point with band energies (6 atoms, 144 k-points, bands at 283 k-points): 15 s on 16 vCPUs (AMD EPYC).", "Our DFT code, r²SCAN single point with band energies, 2 runs (6 atoms): 9 s (135 k-points, bands at 4 k-points) and 14 s (144 k-points, bands at 10 k-points) on 4 vCPUs (AMD EPYC).", "Our DFT code, HSE06 single point with band energies (6 atoms, 135 k-points, bands at 1 k-point): 85 s on 16 vCPUs (AMD EPYC).", "Our DFT code, HSE06 single point (6 atoms, 135 k-points): 72 s on 16 vCPUs (AMD EPYC).", "Our DFT code, r²SCAN DFPT permittivity and Born charges with their ground state (6 atoms, 48 k-points): 2.8 min on 4 vCPUs (AMD EPYC).", "Our DFT code, r²SCAN DFPT Γ-point phonons with their ground state (6 atoms, 48 k-points): 4.2 min on 16 vCPUs (AMD EPYC).", "pydefect, finite-size charge corrections, 14 runs: 2 to 3 s each on 4 vCPUs, summing to 34 s.", "Its runs, timed or not, include those on the perfect crystal, and the semilocal search for the defect's structures."]}}